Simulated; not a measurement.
{"property": "core-level binding energies and their shifts (XPS)", "surface": "hydroxylated monoclinic ZrO₂(-111), with 4.5 bridging OH per nm²", "species": "What this step leaves on the surface.", "step": "Co-reactant's ligand exchange, on hydroxylated monoclinic ZrO₂(-111), with 4.5 bridging OH per nm²: first ZrCp(NMe₂)₃ binds at O–H and loses NMe₂ as HNMe₂; and in this step H₂O replaces the grafted group's NMe₂ with OH, releasing HNMe₂", "equation": "O–Zr(C₅H₅)(NMe₂)₂* + H₂O → O–Zr(C₅H₅)(NMe₂)(OH)* + HNMe₂", "notation": "A star marks what is bound to the surface. The atoms before a grafted atom count the surface's hydrogens that its ligands have taken, and it may be bonded to more. Cp is cyclopentadienyl and NMe₂ is dimethylamido.", "molecules": ["ZrCp(NMe₂)₃, (cyclopentadienyl)tris(dimethylamido)zirconium", "H₂O, water", "HNMe₂, dimethylamine"], "structure_from": "r²SCAN+rVV10 in our DFT code relaxed it, after a search with a learned potential. In that functional the step's energy is -1.08 eV, where a negative one is downhill. That doesn't show that the step occurs, and the product may have lower forms.", "series": ["Core levels after a step on several surfaces: first ZrCp(NMe₂)₃ binds at X–H and loses NMe₂ as HNMe₂; and in this step H₂O replaces the grafted group's NMe₂ with OH, releasing HNMe₂, changing the surface", "Core levels after a step on hydroxylated monoclinic ZrO₂(-111), with 4.5 bridging OH per nm²: first a precursor of Zr binds at O–H and loses NMe₂ as HNMe₂; and in this step H₂O replaces the grafted group's NMe₂ with OH, releasing HNMe₂, changing the rest of the precursor", "Core levels after a step on hydroxylated monoclinic ZrO₂(-111), with 4.5 bridging OH per nm²: H₂O replaces one NMe₂ of grafted ZrCp(NMe₂)₃, changing the number of ligands lost to the surface before"], "slab": "The slab was cut from the bulk crystal, with 3 trilayers, of which the lowest is held. Water was split on it, at places that were sought with the learned potential PET-MAD and ranked in r²SCAN+rVV10. Its back has the same ending, which is held too. Here its cell has 79 O, 37 Zr, 23 H, 7 C and N in all, on 1.33 nm², which makes 0.75 of the added species per nm². Every OH bridges two Zr, whereas half of those on the like face of HfO₂ are terminal, so the two differ in their sites as well as their cation.", "definition": "A binding energy is the energy that takes one electron out of that atom's core shell, with the other electrons relaxed and the nuclei held, as in the main line of an X-ray photoelectron spectrum (XPS). It counts from the clean face's vacuum level, with the substrate's own lines held where they are on the clean face, as spectra are aligned in practice. A measured spectrum counts from the sample's Fermi level, and so lies several eV lower, so it's the distances between the lines here, the substrate's included, that compare with one. A shift is this line less the other, so that a positive one is a higher binding energy. Its initial-state part is the change in the depth of the shell's Kohn–Sham level without a hole, and its final-state part is the rest, which is negative where the hole is better screened. Satellites, multiplets and vibrations are left out.", "method": "Plane-wave PAW DFT in VASP 6.6.1, in r²SCAN, HSE06 and PBEsol, all on that one structure, with a cutoff of 450 eV, real-space projectors, Gaussian smearing of 0.05 eV, the Γ point, and the Coulomb kernel cut off across the vacuum. The PAW files are O, Zr_sv, H, C and N_GW. Each energy is the difference of two self-consistent total energies, with and without the hole (ΔSCF). The hole is spherical and has no spin, and the rest of the core is frozen. The runs have no spin. The electron leaves the slab. Our own classical correction turns the thin slab, with a hole in every cell, into a thick solid with one hole. It treats the hole as a charge in a layered dielectric (after Komsa and Pasquarello, Phys. Rev. Lett. 110, 095505, 2013), whose permittivity is the slab's own answer to a field in r²SCAN. With a hole the bands' fillings are held, with few or no empty bands, so VASP's warnings of too few bands and of their order are expected. The energy is minimised until a step gains under 3 meV, or for at most 16 steps (twice, if those still gain over 30), in PBEsol from the ground state's orbitals, and then in each other functional from the last one's. That aims at the state which grows out of the ground state, though where the hole pulls an empty level down, electrons can drift into it. Charges are Bader's, from critic2, and count the hole's own. They're only a rough guide to a shift, since a hole makes its atom's basin swell, and the border between two atoms of one element moves easily. So a species' gain of Bader electrons overstates what the hole draws from the slab, most of all where its atom is bonded to the surface. A bond here is a distance within about 0.4 Å of the sum of two covalent radii.", "scale": "The calculation gives only differences, so each functional is made to match one measured line of each element, which no shift depends on: Zr 3d5/2 at 178.8 eV from the Fermi level in zirconium (as given by the X-Ray Data Booklet), with HSE06 made to match r²SCAN on ZrCl4 gas instead; O 1s at 539.9 eV in H2O gas (as given by Ozaki et al., 2016); N 1s at 405.52 eV in NH3 gas (as given by Jana and Herbert, 2023); C 1s at 290.84 eV in CH4 gas (as given by Wang and Chong, 2025). ", "known_errors": "Our lab check was on OH, water and small molecules on oxides, half of them on TiO₂. r²SCAN missed 14 measured shifts between two lines of one element in one sample by 0.30 eV on average, or 11% of their mean size (HSE06 by 0.31 eV and PBEsol by 0.29 eV), and by 1.1 at most, and had the right sign in 14 of the 14 of 0.2 eV or more. It missed 4 distances between lines of unlike elements by 0.34 eV on average, or 0.16% (HSE06 by 0.26 eV and PBEsol by 0.53 eV), and by 0.5 at most. That met our own marks. It had no case like this one, with such a species on this sort of substrate, so these values' errors may be larger. A transition metal's own line in a compound is less sure: r²SCAN missed 6 measured shifts of Ti, Cr, Fe and Co between gases by 0.45 eV on average, or 18% (HSE06 by 0.30 eV). The scale of Zr is set in a metallic crystal, and carries over to other materials less well. On such scales r²SCAN's binding energies of gases were off from measurements by -0.1 to +0.1 eV for Sn, -1.2 to -0.3 eV for Ti, -1.1 to -0.3 eV for Cr, +0.3 to +0.4 eV for Fe and +0.2 to +0.9 eV for Co (at most 0.3%), and no other element was tested. A distance between such a line and another element's has that error too, and shifts between like compounds should be surer. On the molecules by which we chose the PAW files, r²SCAN's shifts differed on average from those of all-electron PySCF, whose whole core relaxes, by 0.05 eV for Zr (2%; 4 molecules; 0.05 eV in the final-state part alone), 0.03 eV for O (2%; 8 molecules; 0.05 eV in the final-state part alone), 0.04 eV for N (1%; 8 molecules; 0.02 eV in the final-state part alone) and 0.05 eV for C (1%; 10 molecules; 0.03 eV in the final-state part alone). In tests on a few insulators and semiconductors, a line moved by 0.03 eV on average and 0.16 at most with the holes twice as far apart, at the same coverage (21 holes, in PBEsol); by 0.03 eV on average and 0.10 at most with a thicker slab (9 holes, in PBEsol); by 0.01 eV on average and 0.08 at most with a finer k-mesh (15 holes, in PBEsol); by 0.03 eV on average and 0.13 at most with a cutoff of 600 eV and exact projectors (9 holes, in r²SCAN). Between our thin slabs of one compound, the distance of the substrate's own lines from each other varies by up to about 0.4 eV (0.7 in SrTiO₃). No shift of a surface species from a free molecule was checked against measurements, and such a one also has the error of the face's vacuum level. The lines are for this coverage, and include the field of the species in the other cells. In three PBEsol tests outside metals, a quarter of the coverage moved a line by 0.14 to 0.37 eV, or 14 to 27% of the species' change to the vacuum level. A line also depends on its structure: bonds 0.02 Å shorter moved one molecule's Hf 4f by 0.22 eV.", "substrate": {"about": "Its own lines are of a hole on one atom near the clean slab's middle, which is only 5 Å under its outermost atoms, moved by their initial-state shifts to the mean of that element's atoms there.", "binding_energy_eV": {"Zr 3d5/2": {"r²SCAN": 186.1, "HSE06": 186.12, "PBEsol": 185.78}, "O 1s": {"r²SCAN": 534.66, "HSE06": 534.63, "PBEsol": 534.83}}, "standard_deviation_of_those_atoms'_levels_in_r²SCAN_eV": {"Zr": 0.05, "O": 0.22}, "electronic_permittivity_in_the_slab's_middle_in_r²SCAN": 4.9, "change_of_the_vacuum_level_from_the_clean_face's_in_r²SCAN_eV": -0.22}, "lines": [{"line": "Zr 3d5/2", "atom": "Zr1", "which_is": "Zr in C7H12NOZr, bonded to O, N and 5 C, and to 2 O of the surface", "atoms_like_it_with_itself": 1, "bond_lengths_ang": {"O": [2.13], "N": [2.21], "C": [2.57, 2.58, 2.59, 2.59, 2.6], "surface O": [1.93, 2.19]}, "height_over_the_clean_face's_outermost_heavy_atom_ang": 1.2, "binding_energy_eV": {"r²SCAN": 185.87, "HSE06": 185.81, "PBEsol": 185.61}, "shifts": [{"from": "the substrate's own line", "eV": {"r²SCAN": -0.24, "HSE06": -0.31, "PBEsol": -0.17}, "initial-state_part_in_r²SCAN_eV": -0.2, "final-state_part_in_r²SCAN_eV": -0.04}, {"from": "free ZrCp(NMe2)3's Zr bonded to 3 N and 5 C", "eV": {"r²SCAN": 0.41, "HSE06": 0.42, "PBEsol": 0.42}, "initial-state_part_in_r²SCAN_eV": 1.18, "final-state_part_in_r²SCAN_eV": -0.77}], "in_r²SCAN": {"bader_charge_without_and_with_the_hole_e": [2.41, 2.33], "species'_gain_of_bader_electrons_with_the_hole": 0.42, "correction_for_the_hole's_images_already_included_eV": 2.74}}, {"line": "O 1s", "atom": "O2", "which_is": "O in C7H12NOZr, bonded to H and Zr, and to Zr of the surface", "atoms_like_it_with_itself": 1, "bond_lengths_ang": {"H": [0.96], "Zr": [2.13], "surface Zr": [2.19]}, "height_over_the_clean_face's_outermost_heavy_atom_ang": 0.8, "binding_energy_eV": {"r²SCAN": 536.66, "HSE06": 536.67, "PBEsol": 536.68}, "shifts": [{"from": "the substrate's own line", "eV": {"r²SCAN": 2.0, "HSE06": 2.03, "PBEsol": 1.85}, "initial-state_part_in_r²SCAN_eV": 0.95, "final-state_part_in_r²SCAN_eV": 1.05}, {"from": "free H2O's O bonded to 2 H", "eV": {"r²SCAN": -3.24, "HSE06": -3.23, "PBEsol": -3.22}, "initial-state_part_in_r²SCAN_eV": 0.17, "final-state_part_in_r²SCAN_eV": -3.41}], "in_r²SCAN": {"bader_charge_without_and_with_the_hole_e": [-1.32, -0.83], "species'_gain_of_bader_electrons_with_the_hole": 0.22, "correction_for_the_hole's_images_already_included_eV": 2.61}}, {"line": "N 1s", "atom": "N3", "which_is": "N in C7H12NOZr, bonded to 2 C and Zr, and to Zr of the surface", "atoms_like_it_with_itself": 1, "bond_lengths_ang": {"C": [1.46, 1.47], "Zr": [2.21], "surface Zr": [2.48]}, "height_over_the_clean_face's_outermost_heavy_atom_ang": 1.0, "binding_energy_eV": {"r²SCAN": 402.65, "HSE06": 402.74, "PBEsol": 402.84}, "shifts": [{"from": "free ZrCp(NMe2)3's N bonded to 2 C and Zr (the mean of 3 such atoms, at 402.79 eV in r²SCAN, which lie from 402.59 to 402.92)", "eV": {"r²SCAN": -0.14, "HSE06": -0.07, "PBEsol": -0.15}, "initial-state_part_in_r²SCAN_eV": 0.85, "final-state_part_in_r²SCAN_eV": -0.99}], "in_r²SCAN": {"bader_charge_without_and_with_the_hole_e": [-1.31, -1.22], "species'_gain_of_bader_electrons_with_the_hole": 0.22, "correction_for_the_hole's_images_already_included_eV": 2.67}}, {"line": "C 1s", "atom": "C4", "which_is": "C in C7H12NOZr, bonded to 3 H and N", "atoms_like_it_with_itself": 2, "bond_lengths_ang": {"H": [1.1, 1.1, 1.1], "N": [1.47]}, "height_over_the_clean_face's_outermost_heavy_atom_ang": 1.4, "binding_energy_eV": {"r²SCAN": 290.02, "HSE06": 290.06, "PBEsol": 289.97}, "shifts": [{"from": "free ZrCp(NMe2)3's C bonded to 3 H and N", "eV": {"r²SCAN": -0.79, "HSE06": -0.75, "PBEsol": -0.83}, "initial-state_part_in_r²SCAN_eV": 0.42, "final-state_part_in_r²SCAN_eV": -1.21}], "in_r²SCAN": {"bader_charge_without_and_with_the_hole_e": [0.25, -0.81], "species'_gain_of_bader_electrons_with_the_hole": 0.17, "correction_for_the_hole's_images_already_included_eV": 2.68}}, {"line": "C 1s", "atom": "C5", "which_is": "C in C7H12NOZr, bonded to H, 2 C and Zr", "atoms_like_it_with_itself": 5, "bond_lengths_ang": {"H": [1.08], "C": [1.41, 1.42], "Zr": [2.58]}, "height_over_the_clean_face's_outermost_heavy_atom_ang": 3.6, "binding_energy_eV": {"r²SCAN": 289.45, "HSE06": 289.57, "PBEsol": 289.52}, "shifts": [{"from": "free ZrCp(NMe2)3's C bonded to H, 2 C and Zr", "eV": {"r²SCAN": -0.38, "HSE06": -0.38, "PBEsol": -0.37}, "initial-state_part_in_r²SCAN_eV": 0.41, "final-state_part_in_r²SCAN_eV": -0.79}], "in_r²SCAN": {"bader_charge_without_and_with_the_hole_e": [-0.2, -1.28], "species'_gain_of_bader_electrons_with_the_hole": 0.2, "range_of_the_like_atoms'_initial-state_shifts_from_this_one_eV": [-0.1, 0.01], "correction_for_the_hole's_images_already_included_eV": 2.94}}, {"line": "Zr 3d5/2", "atom": "Zr6", "which_is": "surface Zr bonded to 6 O, and to N of the species", "atoms_like_it_with_itself": 1, "bond_lengths_ang": {"O": [2.08, 2.09, 2.1, 2.19, 2.2, 2.31], "species N": [2.48]}, "height_over_the_clean_face's_outermost_heavy_atom_ang": -1.5, "binding_energy_eV": {"r²SCAN": 186.05, "HSE06": 186.08, "PBEsol": 185.74}, "shifts": [{"from": "the substrate's own line", "eV": {"r²SCAN": -0.05, "HSE06": -0.04, "PBEsol": -0.05}, "initial-state_part_in_r²SCAN_eV": -0.03, "final-state_part_in_r²SCAN_eV": -0.02}], "in_r²SCAN": {"bader_charge_without_and_with_the_hole_e": [2.65, 2.68], "correction_for_the_hole's_images_already_included_eV": 2.39}}, {"line": "O 1s", "atom": "O7", "which_is": "surface O bonded to 3 Zr, and to Zr of the species", "atoms_like_it_with_itself": 1, "bond_lengths_ang": {"Zr": [2.19, 2.25, 2.35], "species Zr": [2.19]}, "height_over_the_clean_face's_outermost_heavy_atom_ang": -0.9, "binding_energy_eV": {"r²SCAN": 534.6, "HSE06": 534.61, "PBEsol": 534.78}, "shifts": [{"from": "the substrate's own line", "eV": {"r²SCAN": -0.07, "HSE06": -0.02, "PBEsol": -0.05}, "initial-state_part_in_r²SCAN_eV": -0.03, "final-state_part_in_r²SCAN_eV": -0.04}], "in_r²SCAN": {"bader_charge_without_and_with_the_hole_e": [-1.35, -0.84], "correction_for_the_hole's_images_already_included_eV": 2.47}}, {"line": "Zr 3d5/2", "atom": "Zr8", "which_is": "surface Zr bonded to 6 O, and to O of the species", "atoms_like_it_with_itself": 1, "bond_lengths_ang": {"O": [2.06, 2.11, 2.18, 2.19, 2.24, 2.25], "species O": [2.19]}, "height_over_the_clean_face's_outermost_heavy_atom_ang": -1.3, "binding_energy_eV": {"r²SCAN": 186.39, "HSE06": 186.43, "PBEsol": 186.05}, "shifts": [{"from": "the substrate's own line", "eV": {"r²SCAN": 0.28, "HSE06": 0.31, "PBEsol": 0.26}, "initial-state_part_in_r²SCAN_eV": 0.18, "final-state_part_in_r²SCAN_eV": 0.1}], "in_r²SCAN": {"bader_charge_without_and_with_the_hole_e": [2.68, 2.73], "correction_for_the_hole's_images_already_included_eV": 2.39}}, {"line": "O 1s", "atom": "O9", "which_is": "surface O bonded to Zr, and to Zr of the species", "atoms_like_it_with_itself": 1, "bond_lengths_ang": {"Zr": [2.05], "species Zr": [1.93]}, "hydrogen_bonds": ["accepted from O, 2.00 Å from the H"], "height_over_the_clean_face's_outermost_heavy_atom_ang": 0.3, "binding_energy_eV": {"r²SCAN": 534.31, "HSE06": 534.26, "PBEsol": 534.49}, "shifts": [{"from": "the substrate's own line", "eV": {"r²SCAN": -0.35, "HSE06": -0.37, "PBEsol": -0.34}, "initial-state_part_in_r²SCAN_eV": -0.31, "final-state_part_in_r²SCAN_eV": -0.04}], "in_r²SCAN": {"bader_charge_without_and_with_the_hole_e": [-1.24, -0.77], "correction_for_the_hole's_images_already_included_eV": 2.59}}], "agreement_of_the_functionals": {"shifts_whose_sign_they_agree_on": 8, "shifts_whose_sign_they_disagree_on": 0, "other_shifts_within_0.1_eV_of_zero_in_one_or_more": 3, "their_mean_span": "0.06 eV, or 8% of the shifts' mean size"}, "clean_face's_top_atoms'_binding_energies_in_r²SCAN_eV": ["O bonded to H and 2 Zr, 0.0 Å deep: 535.68", "O bonded to H and 2 Zr, 0.3 Å deep: 536.22", "Zr bonded to 7 O, 1.2 Å deep: 186.55", "O bonded to 3 Zr, 1.2 Å deep: 534.07", "Zr bonded to 6 O, 1.7 Å deep: 185.88", "O bonded to 4 Zr, 2.6 Å deep: 534.58", "Zr bonded to 7 O, 2.0 Å deep: 186.24", "O bonded to 3 Zr, 1.8 Å deep: 534.34", "O bonded to 3 Zr, 2.8 Å deep: 534.17"], "structure": {"about": "In Å, with z along the outward normal. The atoms with lines are numbered, and the rest of the species and the slab's nearest atoms follow.", "cell_ang": [[11.97, 0.0, 0.0], [-4.981, 11.115, 0.0], [0.0, 0.0, 25.0]], "atoms": ["Zr1 0.00 0.00 0.00", "O2 0.93 1.87 -0.38", "N3 1.02 -1.95 -0.21", "C4 2.40 -1.70 0.23", "C5 0.45 0.81 2.41", "Zr6 1.04 -2.05 -2.69", "O7 0.60 0.02 -2.10", "Zr8 1.53 2.03 -2.48", "O9 -1.70 -0.11 -0.90", "C -1.74 0.37 1.89", "C -0.78 1.40 2.01", "C 0.25 -0.57 2.52", "C -1.10 -0.85 2.18", "H -2.76 0.49 1.55", "H -0.97 2.45 1.84", "H 1.38 1.34 2.58", "H 0.99 -1.30 2.82", "H -1.56 -1.83 2.15", "C 0.54 -3.15 0.45", "H 2.47 -1.62 1.32", "H 3.06 -2.51 -0.08", "H 2.78 -0.77 -0.21", "H 1.10 -4.04 0.11", "H 0.66 -3.09 1.54", "H -0.52 -3.32 0.23", "H 0.64 2.70 0.02", "H -2.62 -1.86 -1.14", "Zr -1.58 0.39 -2.88", "O 2.54 1.15 -4.05", "O -0.25 -3.61 -2.22", "O 3.02 -1.43 -2.92", "O 1.01 -2.42 -4.75", "O 2.94 3.59 -2.44", "O -0.27 1.98 -3.70", "H 4.76 -1.38 -0.86", "O 0.41 3.88 -2.12", "O 2.28 -3.83 -2.37", "O 3.28 0.98 -1.54", "O -1.05 -1.54 -3.53", "O 5.17 -2.17 -1.23", "H -1.69 -5.15 -0.83", "H 3.77 1.54 -0.93", "O -3.56 -0.20 -2.84", "H 2.96 -5.71 -1.03", "O -3.13 -2.61 -1.51", "Zr 0.73 -5.50 -2.47", "O -1.22 -5.91 -1.20", "O -2.63 2.23 -2.75", "Zr 4.19 -3.23 -2.94", "O 2.47 -6.41 -1.46"]}, "run_times": ["the ground state of a slab in VASP, in PBEsol and then r²SCAN and then HSE06, with its answer to a field (147 atoms): 4,726 s on 16 vCPUs (AMD EPYC).", "a core hole of a slab in VASP, in PBEsol and then r²SCAN and then HSE06, 9 runs (147 atoms): 1,914 to 3,350 s each on 16 vCPUs (AMD EPYC, Intel Xeon)."]}